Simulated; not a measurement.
{"formula": "MnPO4", "space_group": "Pnma", "property": "core-level shift in X-ray photoemission", "of": {"line": "O 1s", "reference": "IrO₂, in space group 136"}, "method": {"name": "r²SCAN without a U or spin–orbit coupling, with a core electron taken out of one atom in a supercell of 96 atoms, and the valence electrons relaxed (ΔSCF). Our own script subtracts the reference crystal's result", "program": "VASP 6.6.1, with our DFT code and pydefect 0.10.1 for a charged supercell's images", "known_error": "Our only tests on magnets were ten lines of Fe, Co, Ni, NiO, Co₃Sn₂S₂, CuBi₂O₄ and VN (to which r²SCAN gives moments), of which divalent Cu's lay 1.5 eV below the measured one, and the others from 0.7 below to 0.4 above, while in ionic oxides without moments most lines were about 1 eV too high."}, "notes": ["The spins were started in the crystal's antiferromagnetic order, but without its U. The reference, IrO₂, is calculated with no moments allowed, so any shift includes what the moments themselves do.", "The hole leaves the supercell charged. The screening part includes a correction of +0.45 eV for its periodic images, with the electrons' permittivity of 3.7 to 5.0 that our DFT code gives in PBEsol+U.", "Counted from the valence band's top, as the known error's measurements of such crystals are too, a shift tells as much of that top as of the atom's charge. Counted from the Fermi level, as most spectra are, the line would lie higher by up to that top's real distance from the conduction band. The top is r²SCAN's, whose error differs between kinds of state, so a small shift between two crystals with unlike tops may be the functional's.", "The sites of O are numbered as the structure lists them, and a value without a site is the mean over its atoms.", "A positive shift is a higher binding energy than the reference's. The initial-state part is from the level's depth in the ground state, and the screening part is positive where the hole is screened less well than in the reference. Satellites, vibrations and surfaces are left out.", "The level's depth is from the crystal's own cell, and the screening part from two runs of the supercell with the same settings, with the hole and without. There the hole's atom is a species of its own, and the others may have softer PAW files.", "The reference was calculated at its measured structure.", "The remaining notes are on the crystal's structure and ground state.", "In our tests on oxides, the gap in r²SCAN with a U missed measured ones by 0.5 eV on average, and was about as often too wide as too narrow.", "r²SCAN+U can choose the wrong magnetic order, or give one to a crystal that really has none."], "structure": {"cell": {"a": 9.681, "b": 5.941, "c": 4.812}, "sites": [["Mn", "4c", 0.2133, 0.25, 0.0839], ["P", "4c", 0.4023, 0.25, 0.6013], ["O", "4c", 0.0583, 0.25, 0.8505], ["O", "4c", 0.3773, 0.25, 0.2874], ["O", "8d", 0.1673, 0.5476, 0.2478]], "relaxed_in": "r²SCAN+U (U = 1.7 eV on Mn)", "starting_structure": "a calculated one from the Open Quantum Materials Database"}, "values": {"binding_energy_from_the_valence_band_top_eV": 529.83, "binding_energy_shift_eV": -0.17, "initial_state_part_eV": -2.26, "screening_part_eV": 2.09, "binding_energy_from_the_valence_band_top_by_site_eV": {"O1": 529.82, "O2": 529.81, "O3": 529.84}, "binding_energy_shift_by_site_eV": {"O1": -0.18, "O2": -0.19, "O3": -0.16}, "initial_state_part_by_site_eV": {"O1": -2.3, "O2": -2.34, "O3": -2.2}, "screening_part_by_site_eV": {"O1": 2.12, "O2": 2.15, "O3": 2.04}, "counted_from": "the valence band's top", "reference_counted_from": "the Fermi level"}, "ground_state": {"method": "r²SCAN+U", "program": "our DFT code", "energy_above_hull_meV_per_atom": 16, "magnetic_order": "antiferromagnetic"}, "notes_on_the_results": {"notes": ["The remaining notes are on the crystal's structure and ground state.", "The crystal lies 16 meV per atom above another structure of this formula, one built by analogy with a form of MnAsO₄, in space group P2_1/c."]}, "run_times": {"this_property": ["Our DFT code, PBEsol+U DFPT permittivity and Born charges with their ground state (24 atoms, 90 k-points, 192-point k-mesh for the field's response in a reduced basis, spin-polarised): 4.1 min on 16 vCPUs (AMD EPYC).", "pydefect, image-charge correction: 2 s on 4 vCPUs (AMD EPYC).", "Its runs, timed or not, include those on its reference."]}}